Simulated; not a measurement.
{"formula": "BaRh2Ge4S6", "space_group": "Pbca", "property": "point defect", "of": {"defect": "O on S's site", "site": ["S", "8c", 0.0119, 0.1135, 0.9625]}, "method": {"name": "r²SCAN supercell at one k-point, searched from several starting structures in PBEsol, corrected for its size, and set against HSE06's band edges", "program": "VASP 6.6.1, with our DFT code for the band edges and the permittivity, and pydefect 0.10.1 for the correction"}, "notes": ["An electron that might trap itself beside it wasn't sought. Only the nearest neighbours are listed, so longer bonds may be left out.", "The remaining notes are on the crystal's structure and ground state.", "The gap in r²SCAN is typically 20 to 30% too narrow, by our tests."], "caution": "Some of these results are doubtful; see the notes after them.", "values": {"host_band_gap_eV": 2.06, "stable_charges": [0, -2], "transition_levels": [{"charges": "0/-2", "above_valence_band_eV": 1.52, "below_conduction_band_eV": 0.54}], "formation_energy_with_fermi_level_at_valence_band_top_eV": {"0": 0.81, "-1": 2.63, "-2": 3.85}, "formation_energy_with_fermi_level_in_mid_gap_eV": 0.81, "growth_for_these_energies": {"favours_the_defect": "most", "chemical_potentials_from_elements_at_0_K_eV": {"O": -2.45, "S": -0.38}, "in_equilibrium_with": ["the phases into which the crystal would decompose, in its place", "solid BaGeS₃ from the Materials Project", "solid BaGe₄O₉ from the Materials Project", "solid Ba₂GeS₄ (structure by analogy)"]}, "capture_of_a_carrier": {"charge_before": -2, "captures": "hole", "zero_phonon_line_eV": 1.22, "relaxation_energy_eV": 0.49, "mean_phonon_energy_meV": 27, "huang_rhys_factor": null, "classical_barrier_to_nonradiative_capture_eV": 0.27, "emission_peak_if_radiative_eV": 0.73, "emission_width_at_300_K_eV": 0.39}}, "structure": {"cell": {"a": 5.93, "b": 29.333, "c": 5.989}, "sites": [["Ba", "4a", 0, 0, 0], ["Rh", "8c", 0.0126, 0.2005, 0.4953], ["Ge", "8c", 0.0815, 0.6234, 0.9187], ["Ge", "8c", 0.1101, 0.6841, 0.3799], ["S", "8c", 0.0041, 0.5516, 0.0044], ["S", "8c", 0.0119, 0.1135, 0.9625], ["S", "8c", 0.1258, 0.2233, 0.8813]], "relaxed_in": "r²SCAN", "starting_structure": "a measured one from the Crystallography Open Database"}, "ground_state": {"method": "r²SCAN", "program": "our DFT code", "energy_above_hull_meV_per_atom": 13, "magnetic_order": "none"}, "notes_on_the_results": {"notes": ["Charges from +2 to −2 were calculated, in a supercell of 104 atoms whose images lie 8.4 Å apart. There, at one mean-value k-point, away from Γ, VASP relaxed 21 defect structures with PBEsol, and then, with r²SCAN, the best at each charge that the defect held. A relaxation stops, often at its first step in the second functional, once it is predicted to gain under 4 meV more in the first or 8 meV in the second, and that gain is counted. One that runs out of steps may have up to 50 meV left. The size correction (after Kumagai and Oba) uses a static permittivity of 16.2 to 18.6 by axis. Of three sites it is on the one that is lowest at a charge of 0, by 0.23 and 1.37 eV in PBEsol. Its other charges were started only there, and on another site its levels may differ.", "Aligned by the mean electrostatic potential, HSE06's valence-band top lies 0.27 eV below r²SCAN's, and its conduction-band bottom 0.20 eV above r²SCAN's, whose gap is 1.59 eV with the supercell's settings. Unless it is said below, a deep level stays put while those edges move, so its depth changes by that edge's shift.", "The level (0/−2) takes more than one electron at once (negative U), and there the charge −1 lies 0.30 eV higher.", "At a charge of 0, it has 3 Ge at 1.99 to 2.08 Å, where S had 3 Ge at 2.37 to 2.44 Å, and lies 0.5 Å off the site. At a charge of −2, it has 2 Ge at 1.88 Å, where S had 3 Ge at 2.37 to 2.44 Å (of which 1 Ge is now 3.11 Å away), and lies 0.7 Å off the site, and one Ge atom has moved 1.0 Å towards the defect's site.", "These energies put the crystal 13 meV per atom above its competing phases of other formulas, which is within the functional's error, so it is taken as level with them, which narrows the chemical potentials' range or fixes them.", "At a charge of −2 the defect can capture a hole from the valence-band top, which frees 1.22 eV. The atoms then move, by 7.3 amu^½ Å in mass-weighted distance, and give 0.49 eV to phonons, so the emission peaks at 0.73 eV. By the forces that set off that motion, the phonons' mean energy is 27 meV, and so the Huang–Rhys factor is 18. That makes the band 0.27 eV wide at half its height in the cold, and 0.39 eV at 300 K. The two states' parabolas cross 0.27 eV up, which is the classical barrier to capture without light. Any error in HSE06's gap passes into these energies. This capture is at the level (−1/−2), 1.22 eV above the valence-band top and 0.84 eV below the conduction-band bottom. That isn't among the levels above, since the state at a charge of −1 misses being stable by 0.30 eV where it comes nearest. In that state, with one unpaired electron and 54% of the atoms' spin on one Ge and one Rh, it has 2 Ge at 1.89 Å, where S had 3 Ge at 2.37 to 2.44 Å (of which 1 Ge is now 2.72 Å away), and lies 0.5 Å off the site. Stiff modes rule the phonons' mean energy, and far softer ones the atoms' motion, so that Huang–Rhys factor can't be trusted. In our tests in GaN, this method's emission peaks were 0.15 to 0.9 eV too low.", "With the Fermi level at the valence-band top, the formation energy is 2.03 eV at a charge of +2. By these runs that charge is never stable, and in a larger cell the defect may not keep it.", "O₂ is taken as no richer than at 1000 K and 1 bar, and all else is at 0 K. With the Fermi level less than 0.14 eV below the conduction-band bottom its energy is below zero, so it would form until it had pushed the Fermi level back."], "on_the_method": {"known_error": "This sort of defect wasn't checked systematically, but donors' levels deeper than 0.1 eV were 0.4 eV from measured ones on average, and anion vacancies' 0.6 eV; formation energies were 0.5 eV off for Schottky and Frenkel pairs, nearly all in halides, and a like calculation of neutral oxygen vacancies was 0.8 eV off."}}, "run_times": {"this_property": ["Our DFT code, r²SCAN single point (52 atoms, 18 k-points): 15 s on 16 vCPUs (AMD EPYC).", "Our DFT code, HSE06 single point with band energies (52 atoms, 9 k-points, bands at 2 k-points): 5.7 min on 32 vCPUs (AMD EPYC).", "Our DFT code, r²SCAN single point with band energies (52 atoms, 25 k-points, bands at 4 k-points): 20 s on 16 vCPUs (AMD EPYC).", "Our DFT code, r²SCAN DFPT Γ-point phonons, permittivity and Born charges with their ground state (52 atoms, 25 k-points, further k-points of its own for the field's response): 12 min on 16 vCPUs (AMD EPYC).", "pydefect, finite-size charge corrections, 25 runs: 2 to 6 s each on 4 vCPUs, summing to 97 s.", "Its runs, timed or not, include those on the perfect crystal, and any on an element, but not those behind its hull of competing phases."]}}